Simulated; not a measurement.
{"conductor": "Ir (fcc)", "space_group": "Fm-3m (225)", "shape": "a free-standing wire along [110]", "atoms_in_the_bare_cut's_repeat": "Ir3", "nominal_diameter_nm_at_r²SCAN's_lattice": 0.45, "series": ["The wires of Ir (fcc) along [110]"], "about": "The ballistic conductance counts the channels that are open along the current, with the atoms at rest. It's the most that this perfect periodic structure could pass, with ideal contacts, and isn't a resistivity: a real line conducts far less once it's longer than a mean free path, and roughness can scatter its surface's states most.", "method": "Plane-wave PAW DFT in VASP, in r²SCAN, PBEsol and RPBE, at 450 eV, with the datasets Ir, about 11 Å of vacuum and no dipole correction. The structure is r²SCAN's, and in PBEsol and RPBE it's scaled evenly to that method's own bulk volume, without being relaxed again. The self-consistent run, which gives the work function, has a Gaussian smearing of 0.06 eV, and k-points that span 60 Å or more. In its fixed potential we took the bands and their slopes at 109 k-points in r²SCAN, on a mesh that is 6 times as fine near the Fermi level. Our own script then continued each level linearly across its cell of that mesh, found the chemical potential at 300 K, and averaged the number of open channels over the electrons' energies. The bulk's values are calculated likewise, along the same direction. The nominal diameter and cross-section are those of a cylinder that holds the conductor's atoms at the bulk's mean volume for an atom. The excess energy is at 0 K, over as much of the bulk crystal as its atoms make. 1 fΩ m² is 10⁻¹⁵ Ω m², and one quantum is 77.5 µS.", "structure_found_by": "Of the round cuts of about this diameter through the crystal, we took the one that breaks the fewest bonds for its girth, by a count of bonds and not by DFT. It keeps r²SCAN's bulk lattice along its axis, in the shortest repeat. PBEsol relaxed all its atoms, both as cut and from a shaken start with no symmetry. The shaken one ended no lower, to within 4 meV, so r²SCAN then relaxed the other. Longer repeats and other packings weren't searched, so it needn't be the lowest form, and a real wire might reconstruct or break up. r²SCAN's relaxation has 0.1 eV of smearing, and k-points that span 40 Å or more. With those it also tried a start with parallel moments and one with mixed signs. The cell is 0.043 eV lower with moments, so it was relaxed again with them, and the other methods start from those. Each method's final run also started from larger moments, whose state is taken, with no further relaxation, if it's over 3 meV lower. r²SCAN was also searched again with its final run's settings, from parallel and mixed moments, and the lowest settled state is taken if it's over 3 meV lower, in that method alone and with no further relaxation. Another magnetic order may be lower still.", "tests": "Our sums gave free electrons' exact conductance within 1% in one, two and three dimensions, but they can miscount at a node or a small gap, usually upwards, unless the mesh there is very fine. Several metals' bulk conductances are within about 1% of those that a second code, our DFT code, gave by another method, and CoSi's and CuAl2's within 3%. A finer mesh moved most tested bulks' by at most about 1%. In six wires, of Cu, Ru, Mo, NiAl, CoSi and NbAs, a cutoff of 600 eV, 5 Å more vacuum or denser k-points in the self-consistent run moved r²SCAN's conductance by at most 1.3%, its excess energy by 0.2% and its work function by 0.09 eV (2%). Two other settings matter more. ", "lab_check": "The conductance hasn't been checked against measurements. The work functions missed our check, on 24 clean faces of ten elements, in films of 1.5 nm or more, against Derry, Kern and Worth's recommended values (as arXiv:1902.07811 quotes them). On average r²SCAN's were 0.28 eV (5.9%) off, PBEsol's 0.20 eV (4.2%) and RPBE's 0.41 eV (8.7%), mostly too low, where our mark was 5%. Their changes between faces were 38 to 43% off, against a mark of 35%, though about 89% had the right sign.", "doubts": ["Some of these results are doubtful; see the notes after them."], "results": {"r²SCAN": {"ballistic_conductance_along": {"[110]": {"in_quanta_of_2e2_over_h": 2.44, "per_area_of_the_cross_section_per_fOhm_m2": 1.2, "the_bulk's_per_fOhm_m2": 2.01, "over_the_bulk's": 0.599, "quanta_with_the_chemical_potential_shifted_by_eV": {"-0.2": 4.17, "-0.1": 3.77, "+0.1": 1.65, "+0.2": 2.62}, "percent_in_the_up_spin": 45, "conductivity_over_the_bulk's_if_all_states_had_one_lifetime": 0.361}}, "density_of_states_at_the_chemical_potential_per_eV_and_atom_of_the_conductor": 1.12, "the_bulk's_density_of_states": 0.876, "work_function_eV": 5.01, "excess_energy_eV_per_atom": 2.605, "excess_energy_per_nominal_surface_J_m2": 3.27, "moments_in_the_atoms'_spheres_muB": {"least": 0.42, "most": 0.78, "sum": 1.62}}, "PBEsol": {"lengths_scaled_by": 0.9951, "ballistic_conductance_along": {"[110]": {"in_quanta_of_2e2_over_h": 4.39, "per_area_of_the_cross_section_per_fOhm_m2": 2.18, "the_bulk's_per_fOhm_m2": 2.04, "over_the_bulk's": 1.07, "quanta_with_the_chemical_potential_shifted_by_eV": {"-0.2": 3.45, "-0.1": 2.86, "+0.1": 5.64, "+0.2": 5.33}, "percent_in_the_up_spin": 64, "conductivity_over_the_bulk's_if_all_states_had_one_lifetime": 0.502}}, "density_of_states_at_the_chemical_potential_per_eV_and_atom_of_the_conductor": 2.44, "the_bulk's_density_of_states": 0.895, "work_function_eV": 5.21, "excess_energy_eV_per_atom": 2.814, "excess_energy_per_nominal_surface_J_m2": 3.57, "moments_in_the_atoms'_spheres_muB": {"least": 0.1, "most": 0.11, "sum": 0.32}}, "RPBE": {"lengths_scaled_by": 1.0091, "ballistic_conductance_along": {"[110]": {"in_quanta_of_2e2_over_h": 4.34, "per_area_of_the_cross_section_per_fOhm_m2": 2.1, "the_bulk's_per_fOhm_m2": 1.99, "over_the_bulk's": 1.05, "quanta_with_the_chemical_potential_shifted_by_eV": {"-0.2": 3.42, "-0.1": 3.94, "+0.1": 3.85, "+0.2": 4.23}, "percent_in_the_up_spin": 72, "conductivity_over_the_bulk's_if_all_states_had_one_lifetime": 0.513}}, "density_of_states_at_the_chemical_potential_per_eV_and_atom_of_the_conductor": 2.43, "the_bulk's_density_of_states": 0.967, "work_function_eV": 4.93, "excess_energy_eV_per_atom": 2.24, "excess_energy_per_nominal_surface_J_m2": 2.76, "moments_in_the_atoms'_spheres_muB": {"least": 0.22, "most": 0.42, "sum": 0.86}}, "PBEsol+SOC": {"no_result": "It's magnetic in PBEsol, and we added spin–orbit coupling only where there are no moments."}}, "agreement_on_the_conductance_per_area": {"[110]": {"range_across_methods_as_percent_of_their_mean": 54, "it_is": "above the bulk's in some methods, and below it in others"}}, "inside_the_wire": {"about": "In r²SCAN. The shares of the conductance along [110] weigh each state by its projections on the atoms' spheres, which favour d orbitals.", "a_bond_joins_atoms_of_the_ideal_cut_within_A": 3.27, "percent_of_the_bulk's_bonds_lost": 56, "mean_change_in_a_bond's_length_percent": -4.7, "widest_distance_across_between_nuclei_A": 2.4, "percent_of_atoms_that_lost_a_bond": 100, "percent_of_the_conductance_on_those": 100}, "structure_in_r²SCAN": {"repeat_A": [[2.724, 0.0, 0.0]], "currents'_directions": {"[110]": [1.0, 0.0, 0.0]}, "atoms_A": [["Ir", 0.0, 2.537, 5.381], ["Ir", 1.362, 4.682, 5.412], ["Ir", 1.362, 3.281, 7.394]], "their_moments_muB": [0.74, 0.4, 0.4]}, "notes_on_the_results": {"doubts": ["The density hadn't fully settled in the relaxation's last step, so the structure and the moments that are listed with it are less sure.", "It has moments in r²SCAN, unlike the bulk in these runs. r²SCAN tends to overestimate a metal's moments, so they may be too large or spurious.", "The methods differ by over half on the largest moment, which is part of their spread.", "In r²SCAN the conductance changes by over half within 0.1 eV of the chemical potential, so a small error in the levels would move it much.", "In r²SCAN a start from larger moments didn't settle or gave no result."]}, "run_times": ["r²SCAN relaxation of a bulk crystal, in VASP, 2 runs (1 atoms): 13 to 29 s each on 16 vCPUs (AMD EPYC).", "r²SCAN bands of a bulk crystal, in VASP (1 atoms): 200 s on 16 vCPUs (AMD EPYC).", "PBEsol relaxation of a bulk crystal, in VASP, 2 runs (1 atoms): 6 to 26 s each on 16 vCPUs (AMD EPYC).", "PBEsol bands of a bulk crystal, in VASP (1 atoms): 95 s on 16 vCPUs (AMD EPYC).", "RPBE relaxation of a bulk crystal, in VASP, 2 runs (1 atoms): 7 to 15 s each on 16 vCPUs (AMD EPYC).", "RPBE bands of a bulk crystal, in VASP (1 atoms): 379 s on 16 vCPUs (AMD EPYC).", "PBEsol bands with spin–orbit coupling of a bulk crystal, in VASP (1 atoms): 740 s on 16 vCPUs (AMD EPYC).", "PBEsol relaxation of a wire, in VASP, 2 runs (3 atoms): 63 to 74 s each on 16 vCPUs (AMD EPYC).", "r²SCAN relaxation of a wire, in VASP, 2 runs (3 atoms): 68 to 122 s each on 16 vCPUs (AMD EPYC).", "r²SCAN single point of a wire, in VASP, 5 runs (3 atoms): 85 to 766 s each on 16 vCPUs (AMD EPYC, Intel Xeon).", "r²SCAN bands of a wire, in VASP (3 atoms): 519 s on 16 vCPUs (AMD EPYC).", "r²SCAN single point of a bulk crystal, in VASP (1 atoms): 60 s on 16 vCPUs (AMD EPYC).", "PBEsol bands of a wire, in VASP (3 atoms): 87 s on 16 vCPUs (AMD EPYC).", "PBEsol single point of a wire, in VASP (3 atoms): 44 s on 16 vCPUs (AMD EPYC).", "PBEsol single point of a bulk crystal, in VASP (1 atoms): 30 s on 16 vCPUs (AMD EPYC).", "RPBE bands of a wire, in VASP (3 atoms): 169 s on 16 vCPUs (AMD EPYC).", "RPBE single point of a wire, in VASP (3 atoms): 59 s on 16 vCPUs (AMD EPYC).", "RPBE single point of a bulk crystal, in VASP (1 atoms): 32 s on 16 vCPUs (AMD EPYC)."]}